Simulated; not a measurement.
{"formula": "PN2H", "space_group": "P2_12_12_1", "property": "piezoelectric response", "method": {"name": "r²SCAN, from the Berry phases and stresses of strained cells, the Born charges and the vibrations at Γ, at 0 K", "program": "dft", "known_error": "In our tests of r²SCAN on three crystals like wurtzite, d₃₃ was 2 to 20% from the measured one, and a soft crystal's coefficients, or those whose electrons' and atoms' parts largely cancel, can be much further off."}, "notes": ["The H nuclei's zero-point motion is left out, and can change the response greatly where a hydrogen bond is short or a group of atoms turns easily.", "The coefficients are the independent ones of one domain, in Voigt's notation, with x along a and y in the plane of a and b. e is for a held strain, and d for a free crystal. Both change sign in the inverted crystal.", "The remaining notes are on the crystal's structure and ground state.", "The gap in r²SCAN is typically 20 to 30% too narrow, by our tests."], "caution": "Some of these results are doubtful; see the notes after them.", "values": {"largest_longitudinal_e_C_per_m2": 0.17, "largest_longitudinal_d_pC_per_N": 1.0, "largest_shear_d_pC_per_N": 5.3, "size_of_hydrostatic_d_pC_per_N": 0.0, "largest_longitudinal_g_mV_m_per_N": 17.4, "largest_thickness_coupling_k2_percent": 0.4, "largest_shear_thickness_coupling_k2_percent": 1.2, "largest_clamped_film_e31f_C_per_m2": 0.42, "largest_harvesting_figure_GPa": 2.7, "e_C_per_m2": {"e14": 0.42, "e25": 0.06, "e36": -0.05}, "d_pC_per_N": {"d14": 5.3, "d25": 0.7, "d36": -0.9}, "elastic_constants_GPa": {"C11": 159, "C12": -25.9, "C13": 44.2, "C22": 140, "C23": 76.5, "C33": 165, "C44": 78.1, "C55": 83.2, "C66": 55.5}}, "structure": {"cell": {"a": 4.682, "b": 4.697, "c": 7.045}, "sites": [["P", "4a", 0.0191, 0.2395, 0.3849], ["N", "4a", 0.1473, 0.4827, 0.2359], ["N", "4a", 0.2134, 0.8986, 0.9894], ["H", "4a", 0.1467, 0.5492, 0.6944]], "relaxed_in": "r²SCAN", "starting_structure": "a calculated one from the Materials Project"}, "ground_state": {"method": "r²SCAN", "program": "dft", "energy_above_hull_meV_per_atom": 0, "magnetic_order": "none"}, "notes_on_the_results": {"notes": ["The longitudinal e is largest in size along (x, y, z) = (0.58, 0.58, 0.58), at +0.17 C/m². Of that, +0.50 comes from the electrons with the atoms held, and −0.33 from the atoms' shifts, to which the vibration at 868 cm⁻¹ (63% P and 33% N, by kinetic energy) gives −0.22.", "A plate's most nearly longitudinal thickness vibration has a coupling k² of up to 0.4%, with the plate's normal along (x, y, z) = (0.61, 0.69, 0.38). Along it, the static permittivity with the cell held is 6.3, and the stiffness against stretching is 144 GPa. A shear thickness vibration's k² is up to 1.2%, with the normal along (x, y, z) = (0.68, 0.73, 0.00). Its motion is along (x, y, z) = (0.00, 0.00, 1.00), with an e of 0.24 C/m² in size and a stiffness at zero field of 80.4 GPa. The static permittivity along that normal is 6.3.", "In a film that its substrate holds in the plane, the transverse coefficient e₃₁,f, which is the charge on its faces for a stretch in the plane, is up to 0.42 C/m² in size, with the film's normal along a. With that normal, e₃₁,f is −0.42 C/m² for a stretch along (x, y, z) = (0.00, 0.71, −0.71), against +0.42 for one across that. Of the −0.42, −0.38 comes from the electrons with the atoms held, and −0.04 from the atoms' shifts. The harvesting figure e₃₁,f²/ε is up to 2.7 GPa, with the normal along a, where the film's relative permittivity is 7.2.", "In size, the largest longitudinal d is 1.0 pC/N, along (x, y, z) = (0.58, 0.58, 0.58). The largest voltage coefficient g of a plate with electrodes on its faces, which is d over the free crystal's permittivity, both along its normal, is 17.4 mV m/N, along (x, y, z) = (0.55, 0.61, 0.58). The largest shear coefficient of any cut is 5.3 pC/N in size, with the field along a, and the shear in the plane normal to the field. The crystal isn't polar, so an equal pressure on all sides gives no polarisation.", "The electrons' and the atoms' parts largely cancel, so e and the figures that follow from it are rough."]}, "run_times": {"this_property": ["r²SCAN DFPT Γ-point phonons, permittivity and Born charges with their ground state (16 atoms, 72 k-points, further k-points of its own for the field's response): 18 s on 16 vCPUs (AMD EPYC).", "r²SCAN single point with Berry-phase polarisation, 7 runs (16 atoms, 144 k-points): 9 to 21 s each on 4 vCPUs, summing to 1.8 min.", "Together these used 12 vCPU-minutes."]}}